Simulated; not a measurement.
{"formula": "NaClO2·3H2O", "space_group": "P-1", "property": "effective masses", "method": {"name": "r²SCAN+rVV10 without spin–orbit coupling or phonons, as the bare bands' conductivity masses, averaged over each edge's carriers at 300 K", "program": "The DFT code and BoltzTraP2 26.3.1", "known_error": "We have no test on bands as narrow as its holes', whose masses depend strongly on the functional, and whose real carriers often hop as small polarons, while in our tests the electrons' masses of 12 semiconductors were 8% off HSE06's."}, "notes": ["A carrier's mass is the harmonic mean over directions.", "The distance to the next band is the least at one k-point, among the states within 0.1 eV of the edge.", "Values are capped at 50 mₑ. A heavier mass is only rough, and the interpolation's noise can make it far too light.", "Coordinates of k are in the reciprocal axes of the conventional cell.", "The remaining notes are on the crystal's structure and ground state.", "The gap in r²SCAN+rVV10 is typically 20 to 30% too narrow, by our tests."], "structure": {"cell": {"a": 5.301, "b": 6.348, "c": 8.625, "alpha": 72.03, "beta": 86.16, "gamma": 69.78}, "sites": [["Na", "2i", 0.2326, 0.0459, 0.1014], ["H", "2i", 0.0968, 0.9391, 0.6461], ["H", "2i", 0.124, 0.8143, 0.4342], ["H", "2i", 0.2005, 0.1832, 0.7591], ["H", "2i", 0.2392, 0.5952, 0.0684], ["H", "2i", 0.3125, 0.3778, 0.7615], ["H", "2i", 0.3601, 0.7253, 0.9153], ["Cl", "2i", 0.3904, 0.3264, 0.3766], ["O", "2i", 0.0114, 0.9111, 0.3352], ["O", "2i", 0.2153, 0.7517, 0.99], ["O", "2i", 0.3153, 0.663, 0.6243], ["O", "2i", 0.3211, 0.2172, 0.8217], ["O", "2i", 0.3219, 0.3168, 0.2053]], "relaxed_in": "r²SCAN+rVV10", "starting_structure": "a measured one from the Crystallography Open Database"}, "values": {"electron_mass_mₑ": 2.4, "electron_masses_by_direction_mₑ": {"at 5° from a": 0.9, "at 15° from b": 6.6, "normal to the ab plane": "over 50"}, "electron_density_of_states_mass_mₑ": 4.2, "effective_density_of_conduction_states_at_300_K_per_cm3": 2.2e+20, "conduction_bottom_at": "zone-boundary point k = (0.5, 0, −0.5)", "distance_to_the_next_conduction_band_eV": 0.1, "hole_mass_mₑ": 7.8, "hole_masses_by_direction_mₑ": {"at 15° from the normal to the ac plane": 4.3, "at 15° from [10−1]": 8.1, "at 22° from a": 32}, "hole_density_of_states_mass_mₑ": 7.8, "effective_density_of_valence_states_at_300_K_per_cm3": 5.4e+20, "valence_top_at": "zone-boundary point k = (0, 0.5, 0)", "distance_to_the_next_valence_band_eV": 0.07}, "ground_state": {"method": "r²SCAN+rVV10", "program": "dft", "energy_above_hull_meV_per_atom": 97, "magnetic_order": "none"}, "notes_on_the_results": {"notes": ["Electrons, whose edge lies at the zone-boundary point k = (0.5, 0, −0.5): 0.90 mₑ at 5° from a, 6.59 at 15° from b and 110 normal to the ab plane, with a harmonic mean of 2.36. Their density-of-states mass, with all bands and valleys, is 4.20 mₑ. At the edge's own wavevector, the next band lies 0.31 eV higher. Among the states within 0.1 eV of the edge, that vertical distance falls to about 0.10 eV.", "The remaining notes are on the crystal's structure and ground state.", "Its volume ends 8% smaller than in the measured structure from which it began. The calculation leaves out thermal and zero-point expansion."]}, "run_times": {"this_property": ["r²SCAN+rVV10 single point with band energies, 5 runs (26 atoms, 48 k-points): from 12 s (bands at 122 k-points) to 19 s (bands at 302 k-points) on 16 vCPUs (AMD EPYC), summing to 71 s.", "BoltzTraP2, band interpolation and Boltzmann transport (26 atoms, 4 bands, 651 irreducible k-points): 11 s on 4 vCPUs (AMD EPYC).", "Together these used 20 vCPU-minutes."]}}